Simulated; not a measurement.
{"step": "SiH3Cl* → SiH3* + Cl*", "covered_by": "Si*, 12 in the cell, or 7.6 a nm²", "face": "IrSi(011)", "about": "Part of a network of reactions for the thermal atomic layer deposition of IrSi on itself. The slab was cut from the crystal at rev-vdW-DF2's lattice (a = 5.556, b = 3.295, c = 6.265 Å), and is 7.4 Å thick, with its lowest 50% of atoms held and Si outermost. In rev-vdW-DF2 it had the lowest surface energy, by only 1 to 3%, of 38 endings of 9 low-index faces that aren't polar, each in its smallest cell, at chemical potentials midway between those of the film's equilibria with its two neighbouring solids. In rev-vdW-DF2's tests of this slab with Cl, CO and an adatom, a finer k-mesh than the energies' moved an energy of adsorption by up to 0.03 eV (1.6%), and more held layers by 0.07 eV (4.1%), where the percentages are of those energies' mean size.", "method": "Plane-wave PAW DFT in our DFT code. rev-vdW-DF2 made the structures and vibrations, from starts that learned potentials proposed, and r²SCAN+rVV10, optB88-vdW and RPBE are single points on those structures. optB88-vdW is close kin to rev-vdW-DF2, so their agreement shows little. RPBE has no dispersion, so it binds large fragments too weakly, to the slab and to each other. A star marks what is adsorbed. Energies are electronic, with no zero-point energy unless they say so. PET-MAD ran with D3 dispersion. The slab is Ir48Si48, with its lowest 48 atoms held, in a cell of 1.57 nm² by 27.5 Å, with a dipole correction. Its k-mesh is 2×2 shifted for structures and 2×2 shifted for energies, which are extrapolated from a Gaussian smearing of 0.2 eV. Each energy had a search for lower electronic states. rev-vdW-DF2's also tested for a magnet, and the other methods have spin only where it found one. In a bond or a structure the slab's atoms are marked (s) and the layer's (l), and z is from the slab's highest atom under the layer alone. Atoms count as bonded within 1.22 times the sum of their covalent radii plus 0.1 Å, and hollows of different stacking aren't told apart. Wavenumbers are with the slab held still, so by the reduced mass the stretch of a bond to one of its atoms is too low, by up to about half where that atom is much the lighter. The layer is held still too, so the stretch of a heavy atom's bond to one of its light atoms can be several times too low. The layer serves as the surface. Its atoms stay near their places in the lowest arrangement found in which all touch the slab, and none of the slab's moves by over about 1.8 Å. Each energy is taken against that layer alone. Whatever the equation names is added to the whole layer. Whether such a layer would form, or last at a process's temperature, isn't tested here. Each reactant and product is at its lowest found, in a cell of its own with the whole layer. But SiH3Cl* was sought by landing the free molecule, so a lower form may lie behind a barrier. A path may pass through such a form, and the values still count from the given one.", "the_layer_alone_in_rev-vdW-DF2": {"copies_by_their_bonds": {"Si to 2 Ir and 1 Si": 8, "Si to 2 Ir": 4}, "contacts_of_bonding_length_between_copies": {"Si–Si": 12}}, "search": "The learned potential PET-MAD began 18 scans and 40 guesses with the bonds half made, and refined the lowest. DFT tried 3 of its lowest paths, and a lower one may exist. Moves between sites are taken to be faster than the step.", "known_errors": ["Against 15 barriers of small molecules on Ru, Rh, Ir and NiAl, derived from measurements (three are those of functionals that match molecular beams, one of them RPBE), the mean absolute error was 0.41 eV (46% of the mean size) in rev-vdW-DF2, 0.50 (55%) in r²SCAN+rVV10, 0.35 (39%) in optB88-vdW and 0.16 (18%) in RPBE. On average rev-vdW-DF2 put the 7 from the gas 0.56 eV (77%) too low, the 5 splittings on the surface 0.29 eV (31%) too low and the 3 recombinations 0.28 eV (22%) too high. In rev-vdW-DF2, 29 differences between them of over 0.2 eV (0.87 on average) were 58% off, and 86% had the right sign. So rev-vdW-DF2 missed our pass mark (0.2 eV and 25%, with differences under 50% off and 85% right in sign). RPBE met it. Trends between faces are barely tested. No measured case had a halogen, a precursor or a large ligand, or was on Mo or a silicide.", "That check is of clean faces. Among spectators only two values were checked, water's binding among O on Ru and CO's barrier to burning among O on Rh (with 0.44 of a layer, against the measured 0.5), and the mean absolute error was 0.18 eV (20% of the mean size) in rev-vdW-DF2, 0.33 (37%) in r²SCAN+rVV10, 0.18 (21%) in optB88-vdW and 0.27 (30%) in RPBE. These are too few for a pass.", "A lower arrangement may exist. A fragment that is no step's reactant has seldom had such a start.", "Of 161 random states and tops on covered faces, a search twice as long from another seed found one lower by over 0.1 eV for 29 (18%), by 1.12 eV at most, and only a higher one for 25. It found one for 1 of the 2 that had none.", "In 14 random cases with no spin in the narrower cells, VASP's r²SCAN+rVV10 gave the saddles' heights over their two ends within 0.008 eV of this program's on average (1.0% of their mean size), and 0.04 eV at worst."], "outcome": "The top is a saddle that was converged on DFT's forces, with a negative curvature along its mode. DFT relaxations from its two sides gave the structures before and after it. Those could stop at 0.05 eV/Å, so either may be a shelf and no true minimum.", "top_above_the_reactants_eV": {"covered": {"rev-vdW-DF2": 0.54, "r²SCAN+rVV10": 0.57, "optB88-vdW": 0.58, "RPBE": 0.69, "range": "0.15 eV, 25% of their mean size (0.04 eV without RPBE)"}}, "top_above_the_free_molecule_eV": {"covered": {"rev-vdW-DF2": 0.14, "r²SCAN+rVV10": 0.15, "optB88-vdW": 0.12, "RPBE": 0.91, "range": "0.79 eV, 239% of their mean size (0.03 eV without RPBE)", "signs": "agree"}}, "top_above_the_products_eV": {"covered": {"rev-vdW-DF2": 1.45, "r²SCAN+rVV10": 1.73, "optB88-vdW": 1.51, "RPBE": 1.64, "range": "0.28 eV, 18% of their mean size (0.28 eV without RPBE)"}}, "reaction_energy_eV": {"covered": {"rev-vdW-DF2": -0.91, "r²SCAN+rVV10": -1.17, "optB88-vdW": -0.93, "RPBE": -0.95, "range": "0.26 eV, 26% of their mean size (0.26 eV without RPBE)", "signs": "agree"}, "clean": {"rev-vdW-DF2": -1.65, "r²SCAN+rVV10": -1.96, "optB88-vdW": -1.47, "RPBE": -1.52}}, "rates": {"about": "By transition-state theory, at kT/h over the highest in free energy of the top and the two sides, with no tunnelling, diffusion or count of equivalent paths. Where two fragments meet, a constant is per site, and is to be multiplied by both coverages. The adsorbate's atoms vibrate harmonically on a rigid slab, with imaginary modes and those under 50 cm⁻¹ raised to that, which understates the entropy of what is loosely bound. They leave out the layer's own vibrations and the entropy of its arrangements.", "°C": [200, 300, 400], "forward": {"rev-vdW-DF2_zero_point_change_to_the_top_eV": -0.03, "rev-vdW-DF2_prefactor_over_the_top_at_300_°C_per_s": "4.7e+11", "log10_rate_constant_per_s": {"rev-vdW-DF2": [6.2, 7.2, 7.8], "r²SCAN+rVV10": [5.9, 6.9, 7.7], "optB88-vdW": [5.8, 6.9, 7.6], "RPBE": [4.6, 5.9, 6.8], "range": [1.6, 1.3, 1.0], "range_without_RPBE": [0.4, 0.3, 0.2]}}, "backward": {"rev-vdW-DF2_zero_point_change_to_the_top_eV": -0.01, "rev-vdW-DF2_prefactor_over_the_top_at_300_°C_per_s": "4.1e+12", "log10_rate_constant_per_s": {"rev-vdW-DF2": [-2.8, -0.1, 1.8], "r²SCAN+rVV10": [-5.8, -2.6, -0.3], "optB88-vdW": [-3.4, -0.6, 1.4], "RPBE": [-4.7, -1.7, 0.4], "range": [3.0, 2.5, 2.1], "range_without_RPBE": [3.0, 2.5, 2.1]}}, "from_the_gas": {"about": "Of an ideal gas that is trapped at every collision, and then either leaves or takes this step, on 15 sites a nm².", "collisions_per_site_and_s_at_10_Pa": [9900.0, 9000.0, 8300.0], "log10_chance_per_collision": {"rev-vdW-DF2": [-5.1, -4.7, -4.4], "r²SCAN+rVV10": [-5.2, -4.8, -4.5], "optB88-vdW": [-4.9, -4.5, -4.2], "RPBE": [-13.3, -11.4, -10.1], "range": [8.4, 6.9, 5.9], "range_without_RPBE": [0.3, 0.3, 0.3]}}}, "in_rev-vdW-DF2": {"apart": {"SiH3Cl*": "no bond to the slab", "Cl*": "Cl to 1 Si", "SiH3*": "Si to 1 Si"}, "along_the_path": {"before": {"eV_against_the_top_on_the_structures_mesh": -0.5, "parting_Si1–Cl5_Å": 2.08, "bonded": "no bond to the slab"}, "top": {"eV_against_the_top_on_the_structures_mesh": 0.0, "parting_Si1–Cl5_Å": 2.29, "bonded": "Si to 1 Si; Cl to 1 Si"}, "after": {"eV_against_the_top_on_the_structures_mesh": -1.32, "parting_Si1–Cl5_Å": 3.34, "bonded": "Si to 1 Si; Cl to 1 Si"}}, "at_the_top": {"bonds_to_the_slab_Å": {"Si1–Si(l)": [2.72], "Cl5–Si(s)": [2.58]}, "own_bonds_Å": {"Si1–H2": 1.5, "Si1–H3": 1.49, "Si1–H4": 1.5, "Si1–Cl5": 2.29}, "bader_charge_e": -0.2, "bader_charges_e": {"Si1": 2.41, "H2": -0.64, "H3": -0.64, "H4": -0.64, "Cl5": -0.7}, "work_function_eV": {"the_layer_alone": 4.72, "with_it": 4.75}, "wavenumbers_cm-1": "215i 57 73 88 173 191 238 518 595 790 929 1005 2073 2095 2135", "structure_Å": "Si1 0.00 0.00 3.55; H2 1.44 -0.27 3.85; H3 -0.89 -1.20 3.45; H4 -0.48 0.72 4.78; Cl5 -0.79 1.85 2.44; Si(l) 0.69 -0.75 1.03; Si(s) -1.06 2.12 -0.12"}}, "notes": ["On the clean face's lowest proposed path DFT found no saddle, as it only falls towards the products, so there is no top to compare.", "SiH3Cl* is taken as it lands from the gas, with no full bond from its Si to the slab. A form with one may be much lower, and may be the one in which it lands on another face.", "In RPBE the reactant lies above the free molecule at this structure, so barriers and rates from that state mean little there."], "doubts": ["Some of these results are doubtful; see the notes after them."], "notes_on_the_results": {"doubts": ["In rev-vdW-DF2 4 of 5 starts of SiH3Cl* on the clean face didn't stay as they were. The lowest of those became SiH2* + Cl* + H*, 1.95 eV below the given state, which may be short-lived.", "Cl* moves an atom of the slab or the layer by 0.82 Å, so it doesn't simply lie on the face as that was cut.", "In rev-vdW-DF2 2 of 5 starts of SiH3* on the clean face didn't stay as they were. The lowest of those became SiH2* + H*, 0.30 eV below the given state, which may be short-lived."]}, "run_times": ["a search for a fragment's layers with the learned potential PET-MAD (132 atoms): 5,184 s on 16 vCPUs (AMD EPYC).", "anneals by molecular dynamics, and relaxations with a learned potential, and not DFT (108 atoms): 85 s on one shared H100.", "relaxations with a learned potential, and not DFT (108 atoms): 2 s on one shared H100.", "rev-vdW-DF2 relaxation of a slab in our DFT code, 4 runs (108 atoms): 117 to 162 s each on 16 vCPUs (AMD EPYC).", "rev-vdW-DF2 single point on a slab in our DFT code, with a search for lower electronic states, 4 runs (108 to 113 atoms): 28 to 1,047 s each on 16 vCPUs (AMD EPYC, Intel Xeon).", "a search for a fragment's poses with the learned potential PET-MAD (113 atoms): 292 s on 16 vCPUs (AMD EPYC).", "a search for a step's saddles with the learned potential PET-MAD (113 atoms): 2,354 s on 16 vCPUs (AMD EPYC).", "rev-vdW-DF2 search for a saddle and its ends in our DFT code, with the learned potential PET-MAD choosing the steps (113 atoms): 1,144 s on 16 vCPUs (AMD EPYC).", "r²SCAN+rVV10 single point on a slab in our DFT code, with a search for lower electronic states, 2 runs (108 to 113 atoms): 160 to 169 s each on 16 vCPUs (AMD EPYC).", "optB88-vdW single point on a slab in our DFT code, with a search for lower electronic states, 2 runs (108 to 113 atoms): 44 to 82 s each on 16 vCPUs (AMD EPYC, Intel Xeon).", "RPBE single point on a slab in our DFT code, with a search for lower electronic states, 2 runs (108 to 113 atoms): 29 to 49 s each on 16 vCPUs (AMD EPYC, Intel Xeon).", "rev-vdW-DF2 force constants of an adsorbate by finite differences in our DFT code (113 atoms): 1,382 s on 16 vCPUs (Intel Xeon)."]}